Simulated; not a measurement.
{"formula": "Dy2O3", "space_group": "Ia-3", "property": "a dopant's or impurity's charge states, levels and formation energy", "of": {"defect": "F on O's site"}, "series": ["Guests on O's site in Dy2O3 (Ia-3)", "F on O's site in different crystals"], "results": {"r²SCAN": {"method": {"name": "r²SCAN supercell at one k-point, searched from several starting structures in PBEsol, corrected for its size, and set against HSE06's band edges, with the energies of the states that are stable or nearly so from a larger supercell of 160 atoms", "program": "VASP 6.6.1 for the supercells and the alignment of the band edges, and our DFT code for the host's permittivities, gap in HSE06 and competing phases, with our own scripts for the search, the relaxations and the size correction", "known_error": "As it's run here, 16 levels of single donors were 0.12 eV from measured ones on average, or 39% of their mean depth. It gave no value for 4 more, which may be the harder ones. The tests of the method as it's run here weren't blind: the calculation, and our rules for which values count, were refined after results on those cases had been seen, though nothing was fitted to them. With earlier builds and no larger supercell, a blind test missed our pass mark on 20 donors, whose depths were 0.15 eV from measured ones on average (75% of the mean depth). Formation energies were checked only for 8 interstitial 3d metals in Si, and were 0.43 eV (16%) from measured ones on average, and mostly too low.", "formation_energies": "They are VASP's, all lowered by 0.07 eV, which is our DFT code's difference from it on single points at a charge of +1, each with its own elements. That is because VASP's PAW files here are lighter. For these runs in our DFT code, VASP's structures were stretched evenly by 0.67% in length, to its own lattice for this crystal."}, "values": {"host_band_gap_in_HSE06_eV": 5.45, "stable_charges": [1, 0], "further_charges_may_be_stable": true, "transition_levels": [{"charges": "+1/0", "above_valence_band_eV": null, "below_conduction_band_eV": null}], "formation_energy_with_fermi_level_at_valence_band_top_eV": {"+1": -4.12, "0": null, "-1": 6.49}, "formation_energy_with_fermi_level_in_mid_gap_eV": -1.39, "growth_for_these_energies": {"favours_the_defect": "most", "chemical_potentials_from_elements_at_0_K_eV": {"F": -6.15, "O": -6.32}, "in_equilibrium_with": ["elemental Dy", "solid DyOF from the Materials Project"]}, "unpaired_electrons": {"+1": 0, "0": 1}}, "bader_charges": {"method": "Bader's partition of r²SCAN's density in our DFT code, on VASP's structures and spins, in units of e. They are usually much smaller than formal charges. For these runs in our DFT code, VASP's structures were stretched evenly by 0.67% in length, to its own lattice for this crystal.", "by_the_cell's_charge": {"+1": {"guest": -0.85, "atom_that_it_replaces": -1.44, "nearest_neighbours": [{"element": "Dy", "count": 4, "mean_charge": 2.17, "in_the_perfect_crystal": 2.16}]}}}, "second_code": {"method": "Our DFT code repeated the stable states in r²SCAN as single points on VASP's structures and spins, with its own PAW files and its own energies of the elements. It then searched each for a lower electronic state, with the spin free and the atoms held. The structures, the band edges, any change in a larger supercell and any hydrogen-like estimate are taken from the first calculation, so those aren't checked. For these runs in our DFT code, VASP's structures were stretched evenly by 0.67% in length, to its own lattice for this crystal. For a localised carrier only the closed shell at its structure was repeated, since its energy is taken from that.", "formation_energy_from_the_elements_in_mid_gap": {"VASP_eV": -1.15, "dft_eV": -1.22, "difference_as_percent": -6.1}, "search_by_charge": {"+1": "It found no state more than 0.05 eV lower."}}}, "HSE06": {"method": {"name": "HSE06 supercell at one k-point, with the atoms relaxed from where r²SCAN left them after a search in PBEsol, and corrected for its size, with r²SCAN's changes of energy in a larger supercell of 160 atoms", "program": "Our DFT code, after the semilocal runs in VASP 6.6.1, with our own scripts for the search, the relaxations and the size correction", "known_error": "As it's run here, 19 levels of single donors were 0.10 eV from measured ones on average, or 32% of their mean depth. It gave no value for 1 more, which may be the harder ones. The tests of the method as it's run here weren't blind: the calculation, and our rules for which values count, were refined after results on those cases had been seen, though nothing was fitted to them. With an earlier build of VASP, no larger supercell and the atoms held, a blind test missed our pass mark on 20 donors, whose depths were 0.13 eV from measured ones on average (59% of the mean depth)."}, "values": {"host_band_gap_eV": 5.46, "stable_charges": [1, 0], "further_charges_may_be_stable": true, "transition_levels": [{"charges": "+1/0", "above_valence_band_eV": 5.0, "below_conduction_band_eV": 0.46}], "capture_of_a_carrier": {"charge_before": 0, "captures": "hole", "zero_phonon_line_eV": 5.0, "relaxation_energy_eV": 1.17, "mean_phonon_energy_meV": 47, "huang_rhys_factor": 25.0, "classical_barrier_to_nonradiative_capture_eV": 3.13, "emission_peak_if_radiative_eV": 3.83, "emission_width_at_300_K_eV": 0.65}}}, "DD-RSH-CAM": {"method": {"name": "DD-RSH-CAM supercell at one k-point, with the atoms relaxed from where r²SCAN left them after a search in PBEsol, and corrected for its size, with r²SCAN's changes of energy in a larger supercell of 160 atoms", "program": "Our DFT code, after the semilocal runs in VASP 6.6.1, with our own scripts for the search, the relaxations and the size correction", "known_error": "As it's run here, 20 levels of single donors were 0.15 eV from measured ones on average, or 50% of their mean depth, and mostly too deep. The tests of the method as it's run here weren't blind: the calculation, and our rules for which values count, were refined after results on those cases had been seen, though nothing was fitted to them. With an earlier build of VASP, no larger supercell and the atoms held, a blind test missed our pass mark on 17 donors, whose depths were 0.19 eV from measured ones on average (79% of the mean depth)."}, "values": {"host_band_gap_eV": 6.73, "stable_charges": [1, 0, -1], "further_charges_may_be_stable": true, "transition_levels": [{"charges": "+1/0", "above_valence_band_eV": 5.94, "below_conduction_band_eV": 0.78}, {"charges": "0/-1", "above_valence_band_eV": 6.54, "below_conduction_band_eV": 0.19}], "capture_of_a_carrier": {"charge_before": 0, "captures": "hole", "zero_phonon_line_eV": 5.94, "relaxation_energy_eV": 1.27, "mean_phonon_energy_meV": 48, "huang_rhys_factor": 26.3, "classical_barrier_to_nonradiative_capture_eV": 4.3, "emission_peak_if_radiative_eV": 4.68, "emission_width_at_300_K_eV": 0.68}}}}, "formation_energy_from_the_elements_in_mid_gap": {"about": "The guest comes from its element at 0 K, and any atom that it replaces returns to its own, so no compound limits their chemical potentials. The Fermi level is in the middle of HSE06's gap, and each method has its own lowest charge there. The elements have r²SCAN's structures and magnetic orders in each method, but for weak moments and moves worth under 0.05 eV, and any change that r²SCAN found in a larger supercell is added in each. Unless it's noted otherwise, the r²SCAN and rev-vdW-DF2 values are VASP's, shifted by our DFT code's difference from it on single points in r²SCAN. The HSE06 value comes from the same code and supercells as its levels, with no dispersion forces. The rev-vdW-DF2 value comes from single points in VASP on r²SCAN's structures and spins, at each charge within 0.5 eV of the lowest in r²SCAN. HSE06's and rev-vdW-DF2's formation energies haven't been checked against measurements.", "r²SCAN": {"program": "VASP, shifted towards our DFT code", "charge": 1, "energy_eV": -1.22}, "HSE06": {"no_value": "It isn't settled in this method."}, "rev-vdW-DF2": {"program": "VASP, shifted towards our DFT code", "charge": 1, "energy_eV": -0.99}, "agreement": {"on_the_sign": "they agree", "spread_eV": 0.23, "spread_as_percent_of_the_mean_size": 21}}, "explaining_quantities": {"about": "These are for the first supercell, and the charges that came out stable, except those whose energy is only an estimate. Each functional relaxes from the last one's structure, and stops once it's predicted to gain under 8 meV more (16 in r²SCAN, after its first step), so distances may be a few hundredths of an Å off its own minimum, or still the last one's. One k-point can split bonds that should be equal, by as much as 6% for a soft centre in a narrow gap, and so a splitting of that size doesn't show a real distortion. A guest's move off its site may be false too. Orbitals are Kohn–Sham ones at the supercell's one k-point, which misses the band edges, and count from that functional's own valence-band top with no correction for the cell's charge, so they aren't transition levels. The nearest atoms needn't all be bonded.", "host_band_edges_on_r²SCAN's_structure_with_the_mean_potentials_aligned": {"r²SCAN": {"valence_band_top_eV": 0.0, "conduction_band_bottom_eV": 4.52}, "HSE06": {"valence_band_top_eV": -0.75, "conduction_band_bottom_eV": 4.7}}, "host_static_permittivity_in_r²SCAN_principal_values": [12.7, 12.7, 12.7], "r²SCAN": {"moments_and_shares": "within VASP's atomic spheres", "nearest_atoms_of_the_replaced_atom_Å": {"Dy": [2.26, 2.28, 2.34]}, "by_charge": {"+1": {"no_atom_moved_in_this_functional": true, "nearest_atoms_Å": {"Dy": [2.35, 2.38, 2.41, 2.48], "O": [2.87, 2.87, 2.89, 2.92]}, "guest_off_its_site_Å": 0.05, "largest_move_of_a_host_atom_Å": 0.13, "the_cell's_moment_μB": 0, "highest_filled_orbital": {"eV": -0.07, "percent_on_the_guest": 0}, "lowest_empty_orbital": {"eV": 4.82, "percent_on_the_guest": 1}}, "0": {"is_settled": false, "nearest_atoms_Å": {"Dy": [2.35, 2.36, 2.47, 2.5], "O": [2.86, 2.87, 2.88, 2.91]}, "guest_off_its_site_Å": 0.04, "largest_move_of_a_host_atom_Å": 0.26, "percent_of_the_trapped_carrier_on_the_guest": 0}}}, "HSE06": {"moments_and_shares": "Hirshfeld's and Voronoi's, in our DFT code", "nearest_atoms_of_the_replaced_atom_Å": {"Dy": [2.26, 2.28, 2.34]}, "by_charge": {"+1": {"nearest_atoms_Å": {"Dy": [2.34, 2.37, 2.41, 2.48], "O": [2.86, 2.88, 2.9, 2.92]}, "guest_off_its_site_Å": 0.05, "largest_move_of_a_host_atom_Å": 0.13, "the_cell's_moment_μB": 0, "highest_filled_orbital": {"eV": -0.08, "percent_on_the_guest": 0}, "lowest_empty_orbital": {"eV": 5.79, "percent_on_the_guest": 3}}, "0": {"nearest_atoms_Å": {"Dy": [2.33, 2.39, 2.47, 2.56], "O": [2.87, 2.88]}, "guest_off_its_site_Å": 0.07, "largest_move_of_a_host_atom_Å": 0.29, "the_cell's_moment_μB": 1, "moment_on_the_guest_μB": 0.01, "highest_filled_orbital": {"eV": 4.16, "percent_on_the_guest": 1}, "lowest_empty_orbital": {"eV": 5.74, "percent_on_the_guest": 2}}}}, "DD-RSH-CAM": {"moments_and_shares": "Hirshfeld's and Voronoi's, in our DFT code", "nearest_atoms_of_the_replaced_atom_Å": {"Dy": [2.26, 2.28, 2.34]}, "by_charge": {"+1": {"nearest_atoms_Å": {"Dy": [2.34, 2.37, 2.4, 2.47], "O": [2.86, 2.87, 2.89, 2.91]}, "guest_off_its_site_Å": 0.05, "largest_move_of_a_host_atom_Å": 0.12, "the_cell's_moment_μB": 0, "highest_filled_orbital": {"eV": -0.08, "percent_on_the_guest": 0}, "lowest_empty_orbital": {"eV": 7.09, "percent_on_the_guest": 3}}, "0": {"nearest_atoms_Å": {"Dy": [2.33, 2.38, 2.46, 2.56], "O": [2.87, 2.88]}, "guest_off_its_site_Å": 0.07, "largest_move_of_a_host_atom_Å": 0.29, "the_cell's_moment_μB": 1, "moment_on_the_guest_μB": 0.01, "highest_filled_orbital": {"eV": 4.62, "percent_on_the_guest": 1}, "lowest_empty_orbital": {"eV": 7.03, "percent_on_the_guest": 2}}, "-1": {"nearest_atoms_Å": {"Dy": [2.32, 2.38, 2.46], "O": [2.72]}, "guest_off_its_site_Å": 0.3, "largest_move_of_a_host_atom_Å": 0.22, "the_cell's_moment_μB": 0, "highest_filled_orbital": {"eV": 5.25, "percent_on_the_guest": 6}, "lowest_empty_orbital": {"eV": 7.21, "percent_on_the_guest": 1}}}}}, "structure": {"host": {"relaxed_in": "r²SCAN", "relaxed_by": "VASP 6.6.1", "cell": {"a": 10.599}, "sites": [["Dy", "8a", 0, 0, 0], ["Dy", "24d", 0.2823, 0, 0.25], ["O", "48e", 0.0986, 0.1412, 0.6295]], "starting_structure": "a calculated one from the Materials Project"}, "defect_in_r²SCAN": {"supercell_vectors_Å": [[0.0, 0.0, -10.599], [0.0, 10.599, 0.0], [10.599, 0.0, 0.0]], "the_16_nearest_atoms_from_the_guest_by_charge_Å": {"+1": [["Dy", -1.08, 1.18, 1.72], ["Dy", 1.72, 0.8, -1.43], ["Dy", -1.06, -1.62, -1.44], ["Dy", 1.34, -1.59, 1.35], ["O", 0.37, -0.49, -2.8], ["O", 0.48, -0.16, 2.83], ["O", 2.85, -0.47, 0.12], ["O", 0.48, -2.86, -0.3], ["O", -2.03, 2.24, 0.02], ["O", 0.49, 2.39, -2.4], ["O", -2.39, -0.48, 2.45], ["O", -2.51, -0.18, -2.4], ["O", -2.38, -2.57, 0.13], ["O", 0.35, 2.74, 2.46], ["O", 2.79, 2.4, -0.32], ["Dy", -1.02, 1.12, -3.66]], "0, not settled": [["Dy", 1.69, 0.81, -1.42], ["Dy", -1.1, 1.19, 1.72], ["Dy", 1.32, -1.58, 1.36], ["Dy", -0.98, -1.72, -1.52], ["O", 0.35, -0.41, -2.81], ["O", 0.44, -0.14, 2.83], ["O", 2.84, -0.46, 0.14], ["O", 0.48, -2.87, -0.22], ["O", -2.07, 2.23, 0.04], ["O", 0.46, 2.39, -2.38], ["O", -2.43, -0.46, 2.44], ["O", -2.52, -0.2, -2.41], ["O", -2.4, -2.59, 0.12], ["O", 2.77, 2.41, -0.31], ["O", 0.32, 2.75, 2.46], ["Dy", -1.05, 1.11, -3.65]]}}}, "notes": {"on all the methods": ["Charges from +1 to −1 were calculated, in a supercell of 80 atoms whose images lie 10.6 Å apart. There, at one mean-value k-point, away from Γ, VASP relaxed 44 defect structures with PBEsol, and then, with r²SCAN, the best at each charge that the defect held. A relaxation stops, often at its first step in the second functional, once it is predicted to gain under 4 meV more in the first or 8 meV in the second (16 after its first step), and that gain is counted. One that runs out of steps may have up to 50 meV left. The size correction (after Kumagai and Oba) uses a static permittivity of 12.7. Of the structures in PBEsol, 28 began from random distortions, at charges of +1, 0 and −1. Where PBEsol left other forms near the best there, the lowest few were relaxed in r²SCAN too. That stage found no clearly lower state that is counted.", "Only the nearest neighbours are listed, so longer bonds may be left out.", "Every value leaves out spin–orbit coupling, which in r²SCAN narrows the host's gap by 0.02 eV (0%).", "The host was relaxed with its symmetry kept. On a coarser k-mesh that both codes took, VASP's gap with the supercell's PAW files differs from our DFT code's in HSE06 by +0.041 eV (+0.7%), and in DD-RSH-CAM by +0.044 eV (+0.7%). The conduction-band bottom is set by our DFT code's gap, so depths below it from VASP's cells would change by as much against VASP's own.", "DD-RSH-CAM's share of exact exchange comes from the electronic permittivity in r²SCAN, and wasn't made self-consistent. Fitted to the screening in the random-phase approximation on r²SCAN's bands, its inverse range is 1.41 Å⁻¹.", "The search can still miss a lower structure. In 91 settled defects of a random sample, twelve further random starting structures at each charge that they held lowered the least energy at some Fermi level by over 0.1 eV in 11, in r²SCAN's first supercell. The median of those falls was 0.4 eV (17% of the gap), and the largest 1.9 eV. Counting unstable charges too, 27 of 424 states fell by over 0.1 eV. This record's values include no such further random structures.", "Our DFT code ran the hybrids, and any G₀W₀, on VASP's lattice, where its own r²SCAN has this crystal under a pressure of 3.3 GPa. ", "To scale any error here, 0.1 eV is 1.8% of this crystal's gap in HSE06. The tests and other runs of ours that the methods' notes cite mostly used earlier builds of the programs."], "on r²SCAN": ["Aligned by the mean electrostatic potential, HSE06's valence-band top lies 0.75 eV below r²SCAN's, and its conduction-band bottom 0.18 eV above r²SCAN's, whose gap is 4.52 eV with the supercell's settings. The 4f electrons of Dy are held in the core, so any band edge, level or trapping that they would bring is left out. Unless it is said below, a deep level stays put while those edges move, so its depth changes by that edge's shift.", "With r²SCAN, VASP also relaxed the states that are stable or nearly so in a larger supercell, of 160 atoms whose images lie 15.0 Å apart, and corrected them likewise. That changed their energies by 0.00 eV at +1, +0.01 eV at 0 and −0.01 eV at 0 with the electron trapped. The results include those changes, while the structures and the relaxation that follows a capture are the first cell's. Any other charge takes the change of the nearest one that was repeated without a trapped carrier. Counting from the valence-band top, the first cell alone gave (+1/0) at 4.82 eV. Not all of that is settled.", "It isn't known whether the defect can turn negative.", "At a charge of 0 the defect has the localised electron. It is shared by two Dy, which close from 3.89 to 3.67 Å and hold 27% and 15% of its orbital.", "The following capture's numbers are only for information, and aren't settled, since the energy of one of its two charges isn't. At a charge of 0 the defect can capture a hole from the valence-band top, which frees 4.81 eV. The atoms then move, by 3.6 amu^½ Å in mass-weighted distance, and give 1.19 eV to phonons, so the emission peaks at 3.61 eV. Of that relaxation, 0.29 eV is the correction for the cell's size, mostly for the ions' polarisation beyond it. The motion and its forces are only those within the cell. By the forces that set off that motion, the phonons' mean energy is 47 meV, and so the Huang–Rhys factor is 25. That makes the band 0.56 eV wide at half its height in the cold, and 0.66 eV at 300 K. The two states' parabolas cross 2.7 eV up, which is the classical barrier to capture without light. Any error in HSE06's gap passes into these energies.", "At a charge of 0 the electron is loosely trapped. In our tests such ones came out up to 1.1 eV deeper than in HSE06, so that charge's energy and levels aren't settled.", "These numbers aren't settled, and are only for information. With the Fermi level at the valence-band top, the formation energy came out at 0.69 eV at a charge of 0. A localised carrier's energy is from an orbital of the distorted cell without it, and moves with its band edge from r²SCAN to HSE06. Counted from the valence-band top, the runs put the level (+1/0) at 4.80 eV.", "F₂ and O₂ are taken as no richer than at 1000 K and 1 bar, and all else is at 0 K. With the Fermi level less than 4.12 eV above the valence-band top its energy is below zero, so it would form until it had pushed the Fermi level back.", "HSE06 often makes so wide a gap too narrow, by a few tenths of an eV or, in the widest, by over 2 eV, so levels may lie further from one edge or both than is given, and one just inside the true gap may be missed. The edges' error also passes into the formation energies of charged states, and of those with a shallow or localised carrier.", "The chemical potentials rest on energies at 0 K in r²SCAN, by our DFT code, of the elements, the host and any competing phases, each relaxed within its symmetry and searched for lower magnetic states in small cells. Those phases were picked from lists of known and predicted crystals by earlier calculations and learned potentials' estimates, so one may have been missed. Unmeasured cells that seem to be only the host with a little of the guest weren't counted.", "In our DFT code's runs too the 4f electrons of Dy were held in the core, which can put a potential that is counted from the metal some tenths of an eV off."], "on HSE06": ["Our DFT code then relaxed the perfect cell and four of the defect's structures in HSE06, on the same lattice. The perfect cell's atoms hardly moved. The valence-band top and the gap of 5.46 eV are HSE06's by our DFT code for the crystal's own cell, whose atoms were relaxed likewise, but on a k-mesh and with its symmetry kept. That widened the gap by 0.01 eV. The 4f electrons of Dy are held in the core, so any band edge, level or trapping that they would bring is left out.", "At each structure's end our DFT code searched for a lower electronic state, with the net spin free. The atoms were held in that search, so it can miss a state that is lower only once they have moved. For the states that count it found none more than 0.03 eV lower.", "With r²SCAN, VASP also relaxed the states that are stable or nearly so in a larger supercell, of 160 atoms whose images lie 15.0 Å apart, and corrected them likewise. That changed their energies by 0.00 eV at +1 and −0.01 eV at 0. HSE06 wasn't run in that cell, and its energies at those charges are given the same changes. Any other charge takes the change of the nearest one that was repeated without a trapped carrier. Where its own electron is spread and not trapped, that state takes the change of the one without it.", "As the Fermi level rises through the gap, the defect's charge goes from +1 to 0. (+1/0) lies 5.00 eV above the valence-band top and 0.46 eV below the conduction-band bottom. No negative state was found to be stable in the gap (but no starting structure put a second electron into the first one's distortion).", "Counting from the valence-band top, the study from r²SCAN's energies, in HSE06's gap of 5.45 eV on r²SCAN's structure, has (+1/0) at 4.81 eV. That study's energy at a charge of 0 isn't plain r²SCAN's, whose self-interaction tends to spread a carrier. The trapped electron's energy is taken from its orbital, as calculated in the same structure without that carrier. Not all of that study's levels are settled.", "The defect's own relaxation in HSE06 gained 0.00 eV at +1, 0.01 eV at 0 and 0.01 eV at −1. With self-interaction taken out, the study in r²SCAN traps an electron 0.65 eV from the conduction-band bottom, at a charge of 0. Methods can differ by half an eV or more on such a carrier, even on one structure.", "At a charge of 0 the defect can capture a hole from the valence-band top, which frees 5.00 eV. The atoms then move, by 3.8 amu^½ Å in mass-weighted distance, and give 1.17 eV to phonons, so the emission peaks at 3.83 eV. Of that relaxation, 0.21 eV is the correction for the cell's size, mostly for the ions' polarisation beyond it. The motion and its forces are only those within the cell. By the forces that set off that motion, the phonons' mean energy is 47 meV, and so the Huang–Rhys factor is 25. That makes the band 0.55 eV wide at half its height in the cold, and 0.65 eV at 300 K. The two states' parabolas cross 3.1 eV up, which is the classical barrier to capture without light. Any error in HSE06's gap passes into these energies. Stiff modes rule the phonons' mean energy, so the Huang–Rhys factor is a lower bound. This hybrid's light, as it's calculated here, wasn't checked against measurement.", "HSE06 often makes so wide a gap too narrow, by a few tenths of an eV or, in the widest, by over 2 eV, so levels may lie further from one edge or both than is given, and one just inside the true gap may be missed."], "on DD-RSH-CAM": ["Our DFT code then relaxed the perfect cell and four of the defect's structures in DD-RSH-CAM, on the same lattice. The perfect cell's atoms hardly moved. The valence-band top and the gap of 6.73 eV are DD-RSH-CAM's by our DFT code for the crystal's own cell, whose atoms were relaxed likewise, but on a k-mesh and with its symmetry kept. That narrowed the gap by 0.01 eV. The 4f electrons of Dy are held in the core, so any band edge, level or trapping that they would bring is left out. DD-RSH-CAM's share of exact exchange falls from 100% at short range to 25% at long range, which is the inverse of the crystal's electronic permittivity, and is half way between at 0.3 Å.", "At each structure's end our DFT code searched for a lower electronic state, with the net spin free. The atoms were held in that search, so it can miss a state that is lower only once they have moved. For the states that count it found none more than 0.03 eV lower.", "With r²SCAN, VASP also relaxed the states that are stable or nearly so in a larger supercell, of 160 atoms whose images lie 15.0 Å apart, and corrected them likewise. That changed their energies by 0.00 eV at +1 and −0.01 eV at 0. DD-RSH-CAM wasn't run in that cell, and its energies at those charges are given the same changes. Any other charge takes the change of the nearest one that was repeated without a trapped carrier. Where its own electron is spread and not trapped, that state takes the change of the one without it.", "As the Fermi level rises through the gap, the defect's charge goes from +1 to 0, then −1. (+1/0) lies 5.94 eV above the valence-band top and 0.78 eV below the conduction-band bottom. (0/−1) lies 6.54 eV above the valence-band top and 0.19 eV below the conduction-band bottom.", "Counting from the valence-band top, the study from r²SCAN's energies, in HSE06's gap of 5.5 eV, has (+1/0) at 4.81 eV. That puts (+1/0) 0.65 eV below HSE06's conduction-band bottom. That study's energy at a charge of 0 isn't plain r²SCAN's, whose self-interaction tends to spread a carrier. The trapped electron's energy is taken from its orbital, as calculated in the same structure without that carrier. Not all of that study's levels are settled.", "The defect's own relaxation in DD-RSH-CAM gained 0.00 eV at +1, 0.01 eV at 0 and 0.01 eV at −1. With self-interaction taken out, the study in r²SCAN traps an electron 0.65 eV from the conduction-band bottom, at a charge of 0. Methods can differ by half an eV or more on such a carrier, even on one structure.", "At a charge of 0 the defect can capture a hole from the valence-band top, which frees 5.94 eV. The atoms then move, by 3.9 amu^½ Å in mass-weighted distance, and give 1.27 eV to phonons, so the emission peaks at 4.68 eV. Of that relaxation, 0.21 eV is the correction for the cell's size, mostly for the ions' polarisation beyond it. The motion and its forces are only those within the cell. By the forces that set off that motion, the phonons' mean energy is 48 meV, and so the Huang–Rhys factor is 26. That makes the band 0.58 eV wide at half its height in the cold, and 0.68 eV at 300 K. The two states' parabolas cross 4.3 eV up, which is the classical barrier to capture without light. Any error in DD-RSH-CAM's gap passes into these energies. Stiff modes rule the phonons' mean energy, so the Huang–Rhys factor is a lower bound. This hybrid's light, as it's calculated here, wasn't checked against measurement.", "No starting structure put a second electron into the first one's distortion, so a state with two may lie lower than any here, which would deepen its level or add one.", "In our tests on oxides of Zn, Cd or main-group metals, DD-RSH-CAM's gap was usually wider than the measured one, in nine of them by 0.7 eV on average. So this gap may be too wide, and levels may lie nearer one edge or both than is given."]}, "run_times": ["HSE06 single point, with a search for lower states, in our DFT code, 2 runs (80 atoms): 390 to 445 s each on 8 vCPUs (AMD EPYC, Intel Xeon).", "HSE06 relaxation, with a search for lower states, in our DFT code, 5 runs (80 atoms): 262 to 2,685 s each on 8 vCPUs (AMD EPYC, Intel Xeon).", "HSE06 band edges of the host in our DFT code (40 atoms): 62 s on 16 vCPUs (AMD EPYC).", "HSE06 relaxation of the host's own cell in our DFT code (40 atoms): 125 s on 8 vCPUs (AMD EPYC).", "HSE06 band edges of the host in our DFT code (40 atoms): 200 s on 8 vCPUs (Intel Xeon).", "DD-RSH-CAM single point, with a search for lower states, in our DFT code, 2 runs (80 atoms): 203 to 574 s each on 8 vCPUs (AMD EPYC).", "DD-RSH-CAM relaxation, with a search for lower states, in our DFT code, 5 runs (80 atoms): 232 to 3,860 s each on 8 vCPUs (AMD EPYC, Intel Xeon).", "DD-RSH-CAM band edges of the host in our DFT code (40 atoms): 78 s on 16 vCPUs (AMD EPYC).", "DD-RSH-CAM relaxation of the host's own cell in our DFT code (40 atoms): 244 s on 8 vCPUs (AMD EPYC).", "DD-RSH-CAM band edges of the host in our DFT code (40 atoms): 572 s on 8 vCPUs (Intel Xeon).", "HSE06 single point of a reference in our DFT code, 2 runs (2 atoms): 5 to 10 s each on 8 vCPUs (AMD EPYC).", "r²SCAN single point, with a search for lower states, in our DFT code, 3 runs (80 atoms): 83 to 86 s each on 8 vCPUs (Intel Xeon).", "r²SCAN single point of a reference in our DFT code, 2 runs (2 atoms): 5 to 12 s each on 8 vCPUs (AMD EPYC)."]}